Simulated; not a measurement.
{"formula": "Ga7AlAs8", "space_group": "F-43m", "property": "a dopant's or impurity's charge states, levels and formation energy", "of": {"defect": "Hf on Ga's site", "site": ["Ga", "24g", 0.0002, 0.25, 0.25]}, "series": ["Guests on Ga's site in Ga7AlAs8 (F-43m)", "Hf on Ga's site in different crystals"], "results": {"r²SCAN": {"method": {"name": "r²SCAN supercell at one k-point, searched from several starting structures in PBEsol, corrected for its size, and set against HSE06's band edges, with the energies of the states that are stable or nearly so from a larger supercell of 128 atoms at four k-points", "program": "VASP 6.6.1 for the supercells and the alignment of the band edges, and our DFT code for the host's permittivities, gap in HSE06 and competing phases, with our own scripts for the search, the relaxations and the size correction", "known_error": "As it's run here, against 33 measured levels of 4d and 5d metals on a site (21 in Si or Ge), this method was 0.18 eV off on average, or 14% of the gap (35% at worst), and mostly too high, where guessing mid-gap is 26% off. Any that it didn't find in the gap (5) count as at its edge. That passed our mark. As it's run here, 16 levels of single donors were 0.12 eV from measured ones on average, or 39% of their mean depth. It gave no value for 4 more, which may be the harder ones. The tests of the method as it's run here weren't blind: the calculation, and our rules for which values count, were refined after results on those cases had been seen, though nothing was fitted to them. With earlier builds and no larger supercell, a blind test missed our pass mark on 20 donors, whose depths were 0.15 eV from measured ones on average (75% of the mean depth). Formation energies were checked only for 8 interstitial 3d metals in Si, and were 0.43 eV (16%) from measured ones on average, and mostly too low.", "formation_energies": "They are VASP's, all shifted by under 0.01 eV, which is our DFT code's difference from it on single points at a charge of +1, each with its own elements. That is because VASP's PAW files here are lighter."}, "values": {"host_band_gap_in_HSE06_eV": 1.48, "stable_charges": [1, 0], "transition_levels": [{"charges": "+1/0", "above_valence_band_eV": 1.3, "below_conduction_band_eV": 0.18}], "formation_energy_with_fermi_level_at_valence_band_top_eV": {"+1": 1.24, "0": 2.55, "-1": 4.36}, "formation_energy_with_fermi_level_in_mid_gap_eV": 1.99, "growth_for_these_energies": {"favours_the_defect": "most", "chemical_potentials_from_elements_at_0_K_eV": {"Hf": -1.46, "Ga": -0.06}, "in_equilibrium_with": ["solid GaAs from the Materials Project", "solid HfAs from the Materials Project"]}, "unpaired_electrons": {"+1": 0, "0": 1}, "capture_of_a_carrier": {"check_of_the_relaxation_energy": {"method": "r²SCAN in VASP, on its own structures, corrected for each cell's size", "in_the_first_supercell_at_one_k_point_eV": 0.07, "in_128_atoms_with_four_k_points_eV": 0.09}, "charge_before": 0, "captures": "hole", "zero_phonon_line_eV": 1.3, "relaxation_energy_eV": 0.07, "mean_phonon_energy_meV": null, "huang_rhys_factor": null, "classical_barrier_to_nonradiative_capture_eV": null, "emission_peak_if_radiative_eV": 1.23, "emission_width_at_300_K_eV": 0.14}}, "bader_charges": {"method": "Bader's partition of r²SCAN's density in our DFT code, on VASP's structures and spins, in units of e. They are usually much smaller than formal charges.", "by_the_cell's_charge": {"+1": {"guest": 1.83, "atom_that_it_replaces": 0.77, "nearest_neighbours": [{"element": "As", "count": 4, "mean_charge": -1.15, "in_the_perfect_crystal": -0.94}]}, "0": {"guest": 1.66, "atom_that_it_replaces": 0.77, "nearest_neighbours": [{"element": "As", "count": 4, "mean_charge": -1.16, "in_the_perfect_crystal": -0.94}]}}}, "second_code": {"method": "Our DFT code repeated the stable states in r²SCAN as single points on VASP's structures and spins, with its own PAW files and its own energies of the elements. It then searched each for a lower electronic state, with the spin free and the atoms held. The structures, the band edges, any change in a larger supercell and any hydrogen-like estimate are taken from the first calculation, so those aren't checked.", "levels_above_valence_band": {"(+1/0)": {"VASP_eV": 1.3, "dft_eV": 1.3, "difference_as_percent_of_the_gap": -0.1}}, "formation_energy_from_the_elements_in_mid_gap": {"VASP_eV": 0.59, "dft_eV": 0.59, "difference_as_percent": 0.0}, "search_by_charge": {"+1": "It found no state more than 0.05 eV lower.", "0": "It found no state more than 0.05 eV lower."}}, "g0w0": {"method": "Our DFT code ran G₀W₀ from r²SCAN, without spin–orbit coupling, on the host's own cell, with a k-mesh of 2×2×2, and on the defect's closed shells, with the supercell's 64 sites and one k-point. A closed shell's quasiparticle gives the level with the atoms held, and our own code corrects that for the cell's size, taking its charge as a point. VASP's energy of the relaxation that follows is added where an electron leaves, and subtracted where one arrives. A level that takes several electrons at once is the mean of its steps. These levels weren't converged in the cell's size or checked against measurements, and a d or f level can depend strongly on the functional from which G₀W₀ starts.", "host's_gap_eV": 1.55, "levels": {"(+1/0)": {"r²SCAN's_level_as_percent_of_HSE06's_gap": 88, "G₀W₀'s_level_above_its_valence_band_eV": 1.47, "as_percent_of_its_gap": 95, "steps": [{"from_charge": 1, "to_charge": 0, "G₀W₀'s_level_with_the_atoms_held_eV": 1.57, "r²SCAN's_relaxation_energy_eV": 0.09, "change_in_a_larger_supercell_eV": -0.01}]}}}}, "HSE06": {"method": {"name": "HSE06 supercell at one k-point, with the atoms relaxed from where r²SCAN left them after a search in PBEsol, and corrected for its size, with r²SCAN's changes of energy in a larger supercell of 128 atoms at four k-points", "program": "Our DFT code, after the semilocal runs in VASP 6.6.1, with our own scripts for the search, the relaxations and the size correction", "known_error": "As it's run here, against 33 measured levels of 4d and 5d metals on a site (21 in Si or Ge), this method was 0.12 eV off on average, or 10% of the gap (32% at worst), and mostly too high, where guessing mid-gap is 26% off. Any that it didn't find in the gap (6) count as at its edge. That passed our mark. As it's run here, 19 levels of single donors were 0.10 eV from measured ones on average, or 32% of their mean depth. It gave no value for 1 more, which may be the harder ones. The tests of the method as it's run here weren't blind: the calculation, and our rules for which values count, were refined after results on those cases had been seen, though nothing was fitted to them. With an earlier build of VASP, no larger supercell and the atoms held, a blind test missed our pass mark on 20 donors, whose depths were 0.13 eV from measured ones on average (59% of the mean depth)."}, "values": {"host_band_gap_eV": 1.48, "stable_charges": [1, 0], "transition_levels": [{"charges": "+1/0", "above_valence_band_eV": 1.33, "below_conduction_band_eV": 0.16}], "capture_of_a_carrier": {"check_of_the_relaxation_energy": {"method": "r²SCAN in VASP, on its own structures, corrected for each cell's size", "in_the_first_supercell_at_one_k_point_eV": 0.07, "in_128_atoms_with_four_k_points_eV": 0.09}, "charge_before": 0, "captures": "hole", "zero_phonon_line_eV": 1.33, "relaxation_energy_eV": 0.07, "mean_phonon_energy_meV": null, "huang_rhys_factor": null, "classical_barrier_to_nonradiative_capture_eV": null, "emission_peak_if_radiative_eV": 1.26, "emission_width_at_300_K_eV": 0.14}}}, "DD-RSH-CAM": {"method": {"name": "DD-RSH-CAM supercell at one k-point, with the atoms relaxed from where r²SCAN left them after a search in PBEsol, and corrected for its size, with r²SCAN's changes of energy in a larger supercell of 128 atoms at four k-points", "program": "Our DFT code, after the semilocal runs in VASP 6.6.1, with our own scripts for the search, the relaxations and the size correction", "known_error": "As it's run here, against 31 measured levels of 4d and 5d metals on a site (21 in Si or Ge), this method was 0.17 eV off on average, or 13% of the gap (32% at worst), and mostly too high, where guessing mid-gap is 25% off. Any that it didn't find in the gap (6) count as at its edge. That passed our mark. It gave no value for 2 more. As it's run here, 20 levels of single donors were 0.15 eV from measured ones on average, or 50% of their mean depth, and mostly too deep. The tests of the method as it's run here weren't blind: the calculation, and our rules for which values count, were refined after results on those cases had been seen, though nothing was fitted to them. With an earlier build of VASP, no larger supercell and the atoms held, a blind test missed our pass mark on 17 donors, whose depths were 0.19 eV from measured ones on average (79% of the mean depth)."}, "values": {"host_band_gap_eV": 1.71, "stable_charges": [1, 0], "transition_levels": [{"charges": "+1/0", "above_valence_band_eV": 1.36, "below_conduction_band_eV": 0.34}], "capture_of_a_carrier": {"check_of_the_relaxation_energy": {"method": "r²SCAN in VASP, on its own structures, corrected for each cell's size", "in_the_first_supercell_at_one_k_point_eV": 0.07, "in_128_atoms_with_four_k_points_eV": 0.09}, "charge_before": 0, "captures": "hole", "zero_phonon_line_eV": 1.36, "relaxation_energy_eV": 0.08, "mean_phonon_energy_meV": null, "huang_rhys_factor": null, "classical_barrier_to_nonradiative_capture_eV": null, "emission_peak_if_radiative_eV": 1.29, "emission_width_at_300_K_eV": 0.15}}}}, "agreement": "The functionals r²SCAN, HSE06 and DD-RSH-CAM agree that this defect can turn positive (a donor level), and that it is stable at a charge of +1 and 0. A level counts here however deep it is, and needn't dope the crystal. The one level that can be compared is (+1/0): r²SCAN, HSE06 and DD-RSH-CAM put it 88%, 90% and 80% of the way up their gaps, and differ by 10% of the gap. These results aren't independent: the hybrids start from r²SCAN's structures and spins, or from each other's, and try no other charge, and r²SCAN takes HSE06's band edges.", "formation_energy_from_the_elements_in_mid_gap": {"about": "The guest comes from its element at 0 K, and any atom that it replaces returns to its own, so no compound limits their chemical potentials. The Fermi level is in the middle of HSE06's gap, and each method has its own lowest charge there. The elements have r²SCAN's structures and magnetic orders in each method, but for weak moments and moves worth under 0.05 eV, and any change that r²SCAN found in a larger supercell is added in each. Unless it's noted otherwise, the r²SCAN and rev-vdW-DF2 values are VASP's, shifted by our DFT code's difference from it on single points in r²SCAN. The HSE06 value comes from the same code and supercells as its levels, with no dispersion forces. The rev-vdW-DF2 value comes from single points in VASP on r²SCAN's structures and spins, at each charge within 0.5 eV of the lowest in r²SCAN. HSE06's and rev-vdW-DF2's formation energies haven't been checked against measurements. HSE06's value rests on elemental Hf, and a hybrid is poorly suited to a metal with partly filled d bands.", "r²SCAN": {"program": "VASP, shifted towards our DFT code", "charge": 1, "energy_eV": 0.59}, "HSE06": {"program": "our DFT code", "charge": 1, "energy_eV": 0.71, "by_charge_with_fermi_level_at_valence_band_top_eV": {"+1": -0.03, "0": 1.29}}, "rev-vdW-DF2": {"program": "VASP, shifted towards our DFT code", "charge": 1, "energy_eV": 0.81}, "agreement": {"on_the_sign": "they agree", "spread_eV": 0.22, "spread_as_percent_of_the_mean_size": 31}}, "explaining_quantities": {"about": "These are for the first supercell, and the charges that came out stable, except those whose energy is only an estimate. Each functional relaxes from the last one's structure, and stops once it's predicted to gain under 8 meV more (16 in r²SCAN, after its first step), so distances may be a few hundredths of an Å off its own minimum, or still the last one's. One k-point can split bonds that should be equal, by as much as 6% for a soft centre in a narrow gap, and so a splitting of that size doesn't show a real distortion. A guest's move off its site may be false too. Orbitals are Kohn–Sham ones at the supercell's one k-point, which misses the band edges, and count from that functional's own valence-band top with no correction for the cell's charge, so they aren't transition levels. The nearest atoms needn't all be bonded.", "host_band_edges_on_r²SCAN's_structure_with_the_mean_potentials_aligned": {"r²SCAN": {"valence_band_top_eV": 0.0, "conduction_band_bottom_eV": 1.06}, "HSE06": {"valence_band_top_eV": -0.17, "conduction_band_bottom_eV": 1.31}}, "host_static_permittivity_in_r²SCAN_principal_values": [13.1, 13.1, 13.1], "r²SCAN": {"moments_and_shares": "within VASP's atomic spheres", "nearest_atoms_of_the_replaced_atom_Å": {"As": [2.45, 2.46, 2.46, 2.46]}, "by_charge": {"+1": {"no_atom_moved_in_this_functional": true, "nearest_atoms_Å": {"As": [2.55, 2.55, 2.56, 2.57]}, "guest_off_its_site_Å": 0.11, "largest_move_of_a_host_atom_Å": 0.14, "the_cell's_moment_μB": 0, "highest_filled_orbital": {"eV": -0.32, "percent_on_the_guest": 3}, "lowest_empty_orbital": {"eV": 1.32, "percent_on_the_guest": 59}}, "0": {"nearest_atoms_Å": {"As": [2.57, 2.57, 2.58, 2.59]}, "guest_off_its_site_Å": 0.03, "largest_move_of_a_host_atom_Å": 0.14, "the_cell's_moment_μB": 1, "moment_on_the_guest_μB": 0.45, "highest_filled_orbital": {"eV": 1.19, "percent_on_the_guest": 61}, "lowest_empty_orbital": {"eV": 1.52, "percent_on_the_guest": 31}}}}, "HSE06": {"moments_and_shares": "Hirshfeld's and Voronoi's, in our DFT code", "nearest_atoms_of_the_replaced_atom_Å": {"As": [2.45, 2.46, 2.46, 2.46]}, "by_charge": {"+1": {"nearest_atoms_Å": {"As": [2.59, 2.59, 2.59, 2.6]}, "guest_off_its_site_Å": 0.09, "largest_move_of_a_host_atom_Å": 0.16, "the_cell's_moment_μB": 0, "highest_filled_orbital": {"eV": -0.35, "percent_on_the_guest": 2}, "lowest_empty_orbital": {"eV": 1.73, "percent_on_the_guest": 41}}, "0": {"no_atom_moved_in_this_functional": true, "nearest_atoms_Å": {"As": [2.57, 2.57, 2.58, 2.59]}, "guest_off_its_site_Å": 0.03, "largest_move_of_a_host_atom_Å": 0.14, "the_cell's_moment_μB": 1, "moment_on_the_guest_μB": 0.56, "highest_filled_orbital": {"eV": 1.19, "percent_on_the_guest": 47}, "lowest_empty_orbital": {"eV": 1.95, "percent_on_the_guest": 10}}}}, "DD-RSH-CAM": {"moments_and_shares": "Hirshfeld's and Voronoi's, in our DFT code", "nearest_atoms_of_the_replaced_atom_Å": {"As": [2.46, 2.46, 2.46, 2.46]}, "by_charge": {"+1": {"nearest_atoms_Å": {"As": [2.58, 2.59, 2.59, 2.6]}, "guest_off_its_site_Å": 0.09, "largest_move_of_a_host_atom_Å": 0.16, "the_cell's_moment_μB": 0, "highest_filled_orbital": {"eV": -0.35, "percent_on_the_guest": 2}, "lowest_empty_orbital": {"eV": 1.77, "percent_on_the_guest": 40}}, "0": {"nearest_atoms_Å": {"As": [2.56, 2.57, 2.58, 2.59]}, "guest_off_its_site_Å": 0.04, "largest_move_of_a_host_atom_Å": 0.14, "the_cell's_moment_μB": 1, "moment_on_the_guest_μB": 0.54, "highest_filled_orbital": {"eV": 1.2, "percent_on_the_guest": 45}, "lowest_empty_orbital": {"eV": 2.0, "percent_on_the_guest": 28}}}}}, "structure": {"host": {"relaxed_in": "r²SCAN", "relaxed_by": "our DFT code", "cell": {"a": 11.34}, "sites": [["Ga", "4a", 0, 0, 0], ["Ga", "24g", 0.0002, 0.25, 0.25], ["Al", "4b", 0.5, 0.5, 0.5], ["As", "16e", 0.3751, 0.3751, 0.3751], ["As", "16e", 0.875, 0.875, 0.875]], "starting_structure": "an ordered model of a disordered alloy, made by putting other elements into a structure from the Materials Project or the Crystallography Open Database and relaxing it with the learned potential PET-OMat"}, "defect_in_r²SCAN": {"supercell_vectors_Å": [[0.0, 11.34, 0.0], [-11.34, 0.0, 0.0], [0.0, 0.0, 11.34]], "the_16_nearest_atoms_from_the_guest_by_charge_Å": {"+1": [["As", 1.57, -1.42, 1.42], ["As", -1.43, 1.58, 1.42], ["As", -1.43, -1.41, -1.58], ["As", 1.48, 1.48, -1.48], ["Al", 0.05, -2.81, 2.81], ["Ga", -2.81, -2.8, -0.06], ["Ga", -2.81, 0.06, 2.81], ["Ga", 2.94, 0.1, 2.81], ["Ga", 2.94, -2.81, -0.1], ["Ga", 0.09, -2.81, -2.94], ["Ga", 0.09, 2.94, 2.81], ["Ga", -2.82, 2.95, -0.09], ["Ga", -2.82, 0.1, -2.95], ["Al", 0.05, 2.9, -2.9], ["Ga", 2.91, 2.93, -0.05], ["Ga", 2.91, 0.05, -2.92]], "0": [["As", 1.51, -1.47, 1.48], ["As", -1.47, 1.49, 1.51], ["As", -1.48, -1.51, -1.48], ["As", 1.52, 1.48, -1.48], ["Al", 0.02, 2.85, -2.84], ["Ga", -2.85, 0.0, -2.86], ["Al", 0.02, -2.85, 2.86], ["Ga", 0.04, -2.86, -2.85], ["Ga", -2.85, 2.87, 0.02], ["Ga", 0.04, 2.86, 2.87], ["Ga", -2.85, 0.0, 2.88], ["Ga", -2.86, -2.88, 0.0], ["Ga", 2.89, -2.86, 0.01], ["Ga", 2.89, 0.0, 2.86], ["Ga", 2.9, 0.0, -2.86], ["Ga", 2.9, 2.86, 0.01]]}}}, "notes": {"on all the methods": ["Charges from +1 to −1 were calculated, in a supercell of 64 atoms whose images lie 11.3 Å apart. There, at one mean-value k-point, away from Γ, VASP relaxed 44 defect structures with PBEsol, and then, with r²SCAN, the best at each charge that the defect held. A relaxation stops, often at its first step in the second functional, once it is predicted to gain under 4 meV more in the first or 8 meV in the second (16 after its first step), and that gain is counted. One that runs out of steps may have up to 50 meV left. The size correction (after Kumagai and Oba) uses a static permittivity of 13.1. Of the structures in PBEsol, 20 began from random distortions on the reported site, at charges of +1, 0 and −1, and eight of these came to no usable end. Where PBEsol left other forms near the best there, the lowest few were relaxed in r²SCAN too. That stage found no clearly lower state that is counted. Each of two sites of Ga had its own search through the charges. The numbers here are for the site Ga2, on which the defect costs least in r²SCAN, to within 0.05 eV, at a charge of 0.", "The levels on the other site are only for information, and are from r²SCAN's energies in the first supercell, counted from HSE06's valence-band top. On Ga1 it costs 0.02 eV more in mid-gap, and has (+1/0) at 1.33 eV.", "Only the nearest neighbours are listed, so longer bonds may be left out.", "An element's sites are numbered in the order in which the structure lists them.", "Every value leaves out spin–orbit coupling, which in r²SCAN narrows the host's gap by 0.10 eV (10%). It is strong in the 5d shell of Hf, so any level or spin that involves that shell is less sure.", "The host was relaxed with its symmetry kept. On a coarser k-mesh that both codes took, VASP's gap with the supercell's PAW files differs from our DFT code's in HSE06 by −0.015 eV (−1.0%), and in DD-RSH-CAM by −0.066 eV (−3.8%). The conduction-band bottom is set by our DFT code's gap, so depths below it from VASP's cells would change by as much against VASP's own.", "DD-RSH-CAM's share of exact exchange comes from the electronic permittivity in r²SCAN, and wasn't made self-consistent. Fitted to the screening in the random-phase approximation on r²SCAN's bands, its inverse range is 1.20 Å⁻¹.", "The search can still miss a lower structure. In 91 settled defects of a random sample, twelve further random starting structures at each charge that they held lowered the least energy at some Fermi level by over 0.1 eV in 11, in r²SCAN's first supercell. The median of those falls was 0.4 eV (17% of the gap), and the largest 1.9 eV. Counting unstable charges too, 27 of 424 states fell by over 0.1 eV. This record's values include no such further random structures.", "To scale any error here, 0.1 eV is 6.7% of this crystal's gap in HSE06. The tests and other runs of ours that the methods' notes cite mostly used earlier builds of the programs."], "on r²SCAN": ["Aligned by the mean electrostatic potential, HSE06's valence-band top lies 0.17 eV below r²SCAN's, and its conduction-band bottom 0.25 eV above r²SCAN's, whose gap is 1.06 eV with the supercell's settings. Unless it is said below, a deep level stays put while those edges move, so its depth changes by that edge's shift.", "With r²SCAN, VASP also relaxed the states that are stable or nearly so in a larger supercell, of 128 atoms whose images lie 16.0 Å apart, and corrected them likewise. That changed their energies by +0.04 eV at +1, +0.03 eV at 0, 0.00 eV at 0 with the electron trapped and +0.11 eV at −1. In that cell they and the perfect crystal were last relaxed with four k-points in place of one, which by itself changed their energies by up to 0.03 eV, except that a state with a trapped or a widely spread carrier kept one, and takes that change from a state without it. But at −1 the run with four can't be used, as it didn't finish, moved the far atoms too or brought one of the defect's levels into a band. So the energy there is less sure, and takes that change from the nearest charge that has its own. The results include those changes, while the structures and the relaxation that follows a capture are the first cell's. Any other charge takes the change of the nearest one that was repeated without a trapped carrier. Counting from the valence-band top, the first cell alone gave (+1/0) at 1.31 eV.", "No negative state was found to be stable in the gap (though the crossing (0/−1) lies only 0.33 eV inside the conduction band).", "At a charge of +1, it has 4 As at 2.56 Å, where Ga had 4 As at 2.46 Å. At a charge of 0, with one unpaired electron and 68% of the atoms' spin on one Hf, it has 4 As at 2.58 Å, where Ga had 4 As at 2.46 Å.", "These energies put the crystal 2 meV per atom above its competing phases of other formulas, which is within the functional's error, so it is taken as level with them, which narrows the chemical potentials' range or fixes them.", "At a charge of 0 the defect can capture a hole from the valence-band top, which frees 1.30 eV. The atoms then move, by 1.5 amu^½ Å in mass-weighted distance, and give 0.07 eV to phonons, so the emission peaks at 1.23 eV. They relax too little within the cell for the phonons' energy to be told from noise, but by a classical estimate the band is 0.14 eV wide at half its height at 300 K. As it came, that energy is 26 meV, for a Huang–Rhys factor of 2.7, which is only for information. The two states' parabolas cross 5.4 eV up, which is the classical barrier to capture without light. Any error in HSE06's gap passes into these energies. This isn't the light of a transition within Hf's own d or f shells, which wasn't calculated. With so little relaxation the barrier can't be told from noise either. In our tests of an earlier version of this method in GaN, emission peaks were 0.15 to 0.9 eV too low, or 4 to 26% of its gap.", "Where Hf has a partly filled d or f shell, its levels are less sure, since r²SCAN misplaces such a shell.", "The chemical potentials rest on energies at 0 K in r²SCAN, by our DFT code, of the elements, the host and any competing phases, each relaxed within its symmetry and searched for lower magnetic states in small cells. Those phases were picked from lists of known and predicted crystals by earlier calculations and learned potentials' estimates, so one may have been missed. Unmeasured cells that seem to be only the host with a little of the guest weren't counted.", "The formation energy depends only on the difference between the two chemical potentials, and other pairs may give the same."], "on HSE06": ["Our DFT code then relaxed the perfect cell and four of the defect's structures in HSE06, on the same lattice. The perfect cell's atoms hardly moved. The valence-band top and the gap of 1.48 eV are HSE06's by our DFT code for the crystal's own cell, whose atoms were relaxed likewise, but on a k-mesh and with its symmetry kept. That hardly changed the gap.", "At each structure's end our DFT code searched for a lower electronic state, with the net spin free. The atoms were held in that search, so it can miss a state that is lower only once they have moved. For the states that count it found none more than 0.03 eV lower.", "With r²SCAN, VASP also relaxed the states that are stable or nearly so in a larger supercell, of 128 atoms whose images lie 16.0 Å apart, and corrected them likewise. That changed their energies by +0.04 eV at +1, +0.03 eV at 0 and +0.11 eV at −1. In that cell they and the perfect crystal were last relaxed with four k-points in place of one, which by itself changed their energies by up to 0.03 eV, except that a state with a trapped or a widely spread carrier kept one, and takes that change from a state without it. But at −1 the run with four can't be used, as it didn't finish, moved the far atoms too or brought one of the defect's levels into a band. So the energy there is less sure, and takes that change from the nearest charge that has its own. HSE06 wasn't run in that cell, and its energies at those charges are given the same changes. Any other charge takes the change of the nearest one that was repeated without a trapped carrier. Where its own electron is spread and not trapped, that state takes the change of the one without it.", "As the Fermi level rises through the gap, the defect's charge goes from +1 to 0. (+1/0) lies 1.33 eV above the valence-band top and 0.16 eV below the conduction-band bottom. No negative state was found to be stable in the gap (though the crossing (0/−1) lies only 0.45 eV inside the conduction band).", "Counting from the valence-band top, the study from r²SCAN's energies, in the same gap, has (+1/0) at 1.30 eV.", "At a charge of +1, it has 4 As at 2.59 Å, where Ga had 4 As at 2.46 Å. At a charge of 0, with one unpaired electron and 56% of the atoms' spin on one Hf, it has 4 As at 2.58 Å, where Ga had 4 As at 2.46 Å.", "The defect's own relaxation in HSE06 gained 0.01 eV at +1, 0.00 eV at 0 and 0.01 eV at −1.", "At a charge of 0 the defect can capture a hole from the valence-band top, which frees 1.33 eV. The atoms then move, by 1.7 amu^½ Å in mass-weighted distance, and give 0.07 eV to phonons, so the emission peaks at 1.26 eV. They relax too little within the cell for the phonons' energy to be told from noise, but by a classical estimate the band is 0.14 eV wide at half its height at 300 K. As it came, that energy is 26 meV, for a Huang–Rhys factor of 2.7, which is only for information. The two states' parabolas cross 5.5 eV up, which is the classical barrier to capture without light. Any error in HSE06's gap passes into these energies. This isn't the light of a transition within Hf's own d or f shells, which wasn't calculated. With so little relaxation the barrier can't be told from noise either. This hybrid's light, as it's calculated here, wasn't checked against measurement.", "Where Hf has a partly filled d or f shell, its levels are less sure, since its starting structures and spins come from semilocal functionals, and a hybrid too can misplace such a shell."], "on DD-RSH-CAM": ["Our DFT code then relaxed the perfect cell and four of the defect's structures in DD-RSH-CAM, on the same lattice. The perfect cell's atoms moved by up to 0.01 Å, which gained 0.00 eV, and the defect's structures were given the same moves beforehand. The valence-band top and the gap of 1.71 eV are DD-RSH-CAM's by our DFT code for the crystal's own cell, whose atoms were relaxed likewise, but on a k-mesh and with its symmetry kept. That hardly changed the gap. DD-RSH-CAM's share of exact exchange falls from 100% at short range to 9% at long range, which is the inverse of the crystal's electronic permittivity, and is half way between at 0.4 Å.", "At each structure's end our DFT code searched for a lower electronic state, with the net spin free. The atoms were held in that search, so it can miss a state that is lower only once they have moved. For the states that count it found none more than 0.03 eV lower.", "With r²SCAN, VASP also relaxed the states that are stable or nearly so in a larger supercell, of 128 atoms whose images lie 16.0 Å apart, and corrected them likewise. That changed their energies by +0.04 eV at +1, +0.03 eV at 0 and +0.11 eV at −1. In that cell they and the perfect crystal were last relaxed with four k-points in place of one, which by itself changed their energies by up to 0.03 eV, except that a state with a trapped or a widely spread carrier kept one, and takes that change from a state without it. But at −1 the run with four can't be used, as it didn't finish, moved the far atoms too or brought one of the defect's levels into a band. So the energy there is less sure, and takes that change from the nearest charge that has its own. DD-RSH-CAM wasn't run in that cell, and its energies at those charges are given the same changes. Any other charge takes the change of the nearest one that was repeated without a trapped carrier. Where its own electron is spread and not trapped, that state takes the change of the one without it.", "As the Fermi level rises through the gap, the defect's charge goes from +1 to 0. (+1/0) lies 1.36 eV above the valence-band top and 0.34 eV below the conduction-band bottom. No negative state was found to be stable in the gap (though the crossing (0/−1) lies only 0.21 eV inside the conduction band).", "Counting from the valence-band top, the study from r²SCAN's energies, in HSE06's gap of 1.5 eV, has (+1/0) at 1.30 eV. That puts (+1/0) 0.18 eV below HSE06's conduction-band bottom.", "At a charge of +1, it has 4 As at 2.59 Å, where Ga had 4 As at 2.46 Å. At a charge of 0, with one unpaired electron and 54% of the atoms' spin on one Hf, it has 4 As at 2.56 to 2.59 Å, where Ga had 4 As at 2.46 Å.", "The defect's own relaxation in DD-RSH-CAM gained 0.01 eV at +1, 0.00 eV at 0 and 0.01 eV at −1.", "At a charge of 0 the defect can capture a hole from the valence-band top, which frees 1.36 eV. The atoms then move, by 2.0 amu^½ Å in mass-weighted distance, and give 0.08 eV to phonons, so the emission peaks at 1.29 eV. They relax too little within the cell for the phonons' energy to be told from noise, but by a classical estimate the band is 0.15 eV wide at half its height at 300 K. As it came, that energy is 25 meV, for a Huang–Rhys factor of 3.1, which is only for information. The two states' parabolas cross 5.3 eV up, which is the classical barrier to capture without light. Any error in DD-RSH-CAM's gap passes into these energies. This isn't the light of a transition within Hf's own d or f shells, which wasn't calculated. With so little relaxation the barrier can't be told from noise either. This hybrid's light, as it's calculated here, wasn't checked against measurement.", "Where Hf has a partly filled d or f shell, its levels are less sure, since its starting structures and spins come from semilocal functionals, and a hybrid too can misplace such a shell."]}, "run_times": ["HSE06 single point, with a search for lower states, in our DFT code, 2 runs (64 atoms): 180 to 371 s each on 8 vCPUs (AMD EPYC, Intel Xeon).", "HSE06 relaxation, with a search for lower states, in our DFT code, 6 runs (64 atoms): 117 to 806 s each on 8 vCPUs (AMD EPYC).", "HSE06 band edges of the host in our DFT code, 2 runs (16 atoms): 17 to 40 s each on 16 vCPUs (AMD EPYC, Intel Xeon).", "HSE06 relaxation of the host's own cell in our DFT code (16 atoms): 37 s on 16 vCPUs (Intel Xeon).", "DD-RSH-CAM single point, with a search for lower states, in our DFT code, 2 runs (64 atoms): 209 to 259 s each on 8 vCPUs (AMD EPYC, Intel Xeon).", "DD-RSH-CAM relaxation, with a search for lower states, in our DFT code, 6 runs (64 atoms): 169 to 2,722 s each on 8 vCPUs (AMD EPYC, Intel Xeon).", "DD-RSH-CAM band edges of the host in our DFT code (16 atoms): 20 s on 16 vCPUs (AMD EPYC).", "DD-RSH-CAM relaxation of the host's own cell in our DFT code (16 atoms): 61 s on 8 vCPUs (AMD EPYC).", "DD-RSH-CAM band edges of the host in our DFT code (16 atoms): 48 s on 8 vCPUs (AMD EPYC).", "HSE06 single point of a reference in our DFT code, 2 runs (2 to 4 atoms): 21 to 23 s each on 8 vCPUs (AMD EPYC).", "r²SCAN single point, with a search for lower states, in our DFT code, 3 runs (64 atoms): 47 to 156 s each on 8 vCPUs (AMD EPYC, Intel Xeon).", "r²SCAN single point of a reference in our DFT code, 2 runs (2 to 4 atoms): 4 to 5 s each on 8 vCPUs (AMD EPYC).", "G₀W₀ of the host in our DFT code (16 atoms): 36 s on 16 vCPUs (Intel Xeon).", "G₀W₀ of a doped supercell in our DFT code (64 atoms): 86 s on 16 vCPUs (Intel Xeon)."]}